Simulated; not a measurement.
{"formula": "BaVOF5", "space_group": "Pbcm", "property": "refractive index and optical absorption", "method": {"name": "r²SCAN by independent particles, moved to HSE06's gap, without excitons, local fields, phonons or spin–orbit coupling", "program": "dft", "known_error": "In our tests on 54 crystals with direct gaps over 1.2 eV, it missed the refractive index measured below the gap by 3% on average, while Abbe numbers were about a quarter too high, and absorption near the edge was often only half the measured."}, "notes": ["The onsets share the error of HSE06's gap. In our tests on 35 oxides of early transition metals to which it gave over 4 eV, HSE06's gap was always wider than the measured one, mostly an edge of absorption, by 1.0 eV on average.", "The remaining notes are on the crystal's structure and ground state.", "In our tests on thirteen oxides of pentavalent V, the gap in r²SCAN was from 13% narrower than the measured one to 30% wider, and more often wider."], "values": {"refractive_index_at_long_wavelengths": 1.66, "electronic_permittivity": 2.75, "refractive_index_at_589_nm": 1.68, "refractive_index_at_589_nm_by_polarisation": {"along a": 1.71, "along b": 1.69, "along c": 1.64}, "birefringence_at_long_wavelengths": 0.07, "birefringence_at_589_nm": 0.077, "abbe_number": 39, "onset_of_direct_absorption_at_1_per_μm_eV": 5.1, "onset_above_band_gap_eV": 0.09, "onset_of_direct_absorption_at_10_per_μm_eV": 6.36, "direct_absorption_at_589_nm_per_μm": 0, "efficiency_of_an_ideal_solar_cell_0.5_μm_thick_by_direct_absorption_percent": 0.0}, "structure": {"cell": {"a": 4.912, "b": 9.935, "c": 9.81}, "sites": [["Ba", "4c", -0.0149, 0.25, 0], ["V", "4d", 0.4073, 0.5506, 0.25], ["O", "4d", 0.3494, 0.9476, 0.25], ["F", "4d", 0.0769, 0.6843, 0.25], ["F", "8e", 0.1979, 0.0268, 0.6157], ["F", "8e", 0.4728, 0.1683, 0.1179]], "relaxed_in": "r²SCAN", "starting_structure": "a guess, made by putting other elements into another crystal's structure, and relaxing or resizing it with learned potentials"}, "ground_state": {"method": "r²SCAN", "program": "dft", "energy_above_hull_meV_per_atom": 0, "magnetic_order": "none"}, "notes_on_the_results": {"notes": ["Every transition is moved up by 1.69 eV, which makes the least direct gap 5.02 eV, as in HSE06. That is also its band gap, to within 0.02 eV.", "The transition across r²SCAN's least direct gap, at Γ, is forbidden or nearly so: its Kane energy 2|p|²/m is under 0.01 eV. The first transition at that point whose mean Kane energy is 1 eV or more lies 1.50 eV higher.", "The polarisations' onsets lie close together: their spread, from where one reaches 1 per μm to where all do, is 0.02 eV.", "Up to 12 eV, the mean ε₂, smoothed by 0.1 eV, has 7 peaks, of which the lowest in energy and the most prominent are 0.28 at 5.8 eV, 5.6 at 6.7 eV, 1.5 at 7.9 eV and 3.8 at 9.1 eV."]}, "run_times": {"this_property": ["HSE06 single point with band energies (32 atoms, 12 k-points, bands at 5 k-points): 37 s on 16 vCPUs (AMD EPYC).", "r²SCAN single point with independent-particle optics, 2 runs (32 atoms, 32 k-points): 50 s (1 k-point for the optics, 92 empty bands) and 35 min (140 empty bands, k·p interpolation between the k-points) on 4 vCPUs (AMD EPYC).", "Together these used 2.6 vCPU-hours."]}}